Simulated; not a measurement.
{"formula": "PuPdIn", "space_group": "P6_3/mmc", "property": "electric field gradients and quadrupole couplings", "method": {"name": "r²SCAN", "program": "our DFT code", "known_error": "In our tests on 74 crystals, none a known magnet or with a U, 83 quadrupole couplings lay typically 10% from the measured ones, but small ones can be far off, and in four salts with nearly degenerate d orbitals Fe's Mössbauer splittings were mostly 1.6 to 3 times too large."}, "notes": ["The gradients are for atoms at rest. Vzz is the tensor's principal value of largest size. A coupling is the size of eQVzz/h, for the isotope's tabulated quadrupole moment Q (Stone, IAEA, INDC(NDS)-0833, 2021).", "Spin–orbit coupling is left out, which can move the gradients at and beside Pu and In. In our tests it moved some heavy elements' by next to nothing, and Bi's in Bi₂Se₃ by over half.", "The gradient at Pd is what is left of large parts that cancel. In our repeats of gradients over 0.3 × 10²¹ V/m² that passed our other checks, our DFT code's and VASP's sizes differed by over a quarter at 3 of 36 sites of Pd and 12 of 55 of Pt.", "The gradients are those of the magnetic state, whose order, uneven filling of the orbitals or slight distortion can give a site a gradient or an asymmetry that the structure's symmetry forbids. Where it makes a site's atoms differ, the largest is given. An NQR line leaves out the hyperfine field of that order, which would split it.", "The remaining notes are on the crystal's structure and ground state.", "A partly filled 5f shell has several states in r²SCAN, and a calculation can end in one that is up to 0.1 eV per atom above the lowest, with another gap and another ranking of the magnetic orders. In our tests, r²SCAN's volumes for metals with moments on plutonium ran from 6% too small to 10% too large.", "The ground state's moments on plutonium are the spins alone, without the orbital moments that spin–orbit coupling brings. The real moments on plutonium, and their order, may be quite different, and in many such metals they vanish.", "DFT can miss strong correlation in the 5f bands of plutonium, so the real states at the Fermi level may be quite different.", "r²SCAN can give a metal moments that are too large, or that the real one lacks, and can choose the wrong order."], "caution": "Some of these results are doubtful; see the notes after them.", "values": {"sites": {"Pu": {"Vzz_1e21_V_per_m2": null}, "Pd": {"Vzz_1e21_V_per_m2": 4.7, "asymmetry": 0.1, "isotope": "105Pd", "quadrupole_coupling_size_MHz": 74.9, "highest_NQR_line_MHz": 22.4}, "In": {"Vzz_1e21_V_per_m2": 8.01, "asymmetry": 0.13, "Vzz_axis": "along c (towards a neighbouring Pd)", "isotope": "115In", "quadrupole_coupling_size_MHz": 150, "highest_NQR_line_MHz": 24.9}}}, "structure": {"cell": {"a": 4.994, "c": 5.86}, "sites": [["Pu", "2a", 0, 0, 0], ["Pd", "2c", "1/3", "2/3", 0.25], ["In", "2d", "1/3", "2/3", 0.75]], "relaxed_in": "r²SCAN", "starting_structure": "a calculated one from the Alexandria database"}, "ground_state": {"method": "r²SCAN", "program": "our DFT code", "energy_above_hull_meV_per_atom": 38, "magnetic_order": "antiferromagnetic"}, "notes_on_the_results": {"notes": ["In 10²¹ V/m², Vzz comes out as +54.6 (asymmetry 0.04) at Pu. That isn't given as a value, since the f shell may be partly filled, and this calculation can't be relied on for which of its orbitals are filled.", "By Löwdin's projections, In's p orbital along the axis of Vzz holds 0.59 electrons, and the two across it 0.67 each on average. These counts move charge from anions to cations, so they compare only between sites with like neighbours, and to about 0.03 electron. In our tests an imbalance of under 0.2 electron followed the gradient poorly.", "At Pd, a coarser mesh of k-points may change the gradient by up to a quarter, or by 0.04 × 10²¹ V/m² where it is small.", "The remaining notes are on the crystal's structure and ground state.", "The crystal lies 38 meV per atom above another structure of this formula, one built by analogy with a form of CePdIn, in space group P-62m.", "In its magnetic order, a distortion strains the crystal by up to 0.3%, which is averaged out in the structure that is given."]}, "run_times": {"this_property": ["Our DFT code, r²SCAN single point with electric field gradients, 2 runs (12 atoms, spin-polarised): 61 s (336 k-points) and 73 s (720 k-points) on 16 vCPUs (Intel Xeon).", "Our DFT code, r²SCAN single point (12 atoms, 450 k-points, spin-polarised): 75 s on 16 vCPUs (Intel Xeon).", "Together these used 56 vCPU-minutes."]}}